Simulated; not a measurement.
{"formula": "V6CrFe5", "space_group": "Immm", "property": "electric field gradients and quadrupole couplings", "method": {"name": "r²SCAN", "program": "dft", "known_error": "In our tests on 74 crystals, none a known magnet or with a U, 83 quadrupole couplings lay typically 10% from the measured ones, but small ones can be far off, and in four salts with nearly degenerate d orbitals Fe's Mössbauer splittings were mostly 1.6 to 3 times too large."}, "notes": ["The gradients are for atoms at rest. Vzz is the tensor's principal value of largest size. A coupling is the size of eQVzz/h, for the isotope's tabulated quadrupole moment Q (Stone, IAEA, INDC(NDS)-0833, 2021). A site's number counts its element's sites in the structure's order.", "At Cr, Fe1, Fe2 and Fe3, a coarser mesh of k-points may change the gradient by up to a quarter, or by 0.04 × 10²¹ V/m² where it is small.", "The gradients are those of the magnetic state, whose order, uneven filling of the orbitals or slight distortion can give a site a gradient or an asymmetry that the structure's symmetry forbids. Where it makes a site's atoms differ, the largest is given. An NQR line leaves out the hyperfine field of that order, which would split it.", "The remaining notes are on the crystal's structure and ground state.", "r²SCAN puts the magnetic metals Cr, Fe and Co too low in energy beside many of their compounds, so one that has been made can seem unstable, most of all where that element is among its competing phases.", "r²SCAN can give a metal moments that are too large, or that the real one lacks, and can choose the wrong order."], "caution": "Some of these results are doubtful; see the notes after them.", "structure": {"cell": {"a": 4.171, "b": 5.882, "c": 12.512}, "sites": [["V", "4g", 0, 0.2506, 0], ["V", "8l", 0, 0.2499, 0.3329], ["Cr", "2b", 0, 0.5, 0.5], ["Fe", "2c", 0.5, 0.5, 0], ["Fe", "4i", 0, 0, 0.1653], ["Fe", "4j", 0.5, 0, 0.3326]], "relaxed_in": "r²SCAN", "starting_structure": "a calculated one from the Alexandria database"}, "values": {"sites": {"V1": {"Vzz_1e21_V_per_m2": -0.37, "asymmetry": 0.67, "Vzz_axis": "along a", "isotope": "51V", "quadrupole_coupling_size_MHz": 0.464, "highest_NQR_line_MHz": 0.095}, "V2": {"Vzz_1e21_V_per_m2": -0.6, "asymmetry": 0.3, "Vzz_axis": "along its bonds to Cr and Fe", "isotope": "51V", "quadrupole_coupling_size_MHz": 0.754, "highest_NQR_line_MHz": 0.16}, "Cr": {"Vzz_1e21_V_per_m2": 0.39, "asymmetry": 0.15, "isotope": "53Cr", "quadrupole_coupling_size_MHz": 1.42, "highest_NQR_line_MHz": 0.714}, "Fe1": {"Vzz_1e21_V_per_m2": -1.9, "asymmetry": 0.24}, "Fe2": {"Vzz_1e21_V_per_m2": 1.03, "asymmetry": 0.0}, "Fe3": {"Vzz_1e21_V_per_m2": 0.04}}}, "ground_state": {"method": "r²SCAN", "program": "dft", "energy_above_hull_meV_per_atom": 32, "magnetic_order": "ferrimagnetic"}, "notes_on_the_results": {"notes": ["By Löwdin's projections, V1's d orbitals hold 3.94 electrons, and dxy + dx²−y² − (dxz + dyz)/2 − dz² is −0.05, with z along the axis of Vzz; V2's d orbitals hold 3.94 electrons, and dxy + dx²−y² − (dxz + dyz)/2 − dz² is −0.05, with z along the axis of Vzz. These counts move charge from anions to cations, so they compare only between sites with like neighbours, and to about 0.03 electron. A positive imbalance makes Vzz more positive, but uneven p orbitals, which aren't counted, often outweigh it.", "At Fe3 the asymmetry comes out as 0.19. Only Vzz is given as a value, and it shows only that the gradient is near zero, since in a metal so small a one may be mostly the k-mesh's noise."]}, "run_times": {"this_property": ["r²SCAN single point with electric field gradients, 2 runs (12 atoms, spin-polarised): 41 s (560 k-points) and 70 s (1,125 k-points) on 16 vCPUs (AMD EPYC).", "r²SCAN single point (12 atoms, 560 k-points, spin-polarised): 49 s on 16 vCPUs (AMD EPYC).", "Together these used 43 vCPU-minutes."]}}